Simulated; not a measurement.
{"kind": "a ferroelectric domain wall's energy and its barrier to moving", "material": "ZrO₂", "phase": "the polar orthorhombic phase (Pca2₁), with its long axis a, its polar and spacer layers of oxygen stacked along b, and its polar axis c. Its non-polar parent is taken as the cubic fluorite", "condition": "a bulk crystal strained across its polar axis, by +1.5% along a and 0% along b, with c relaxed, as in a film", "wall": "180° wall on (100), with the tetragonal pattern kept and the polar layers in register", "domains": "B is A under the operation (−a,b,−c) about a cation's site of the cubic fluorite. The tetragonal pattern is the oxygen columns' alternating shift along a.", "route": "As the wall moves, each oxygen stays within its own tetrahedron of cations.", "method": "Plane-wave PAW DFT at 0 K, with no applied field and no zero-point energy, in our DFT code, whose builds are named with the runs below. The main method is r²SCAN+rVV10, on whose forces the structures were relaxed. The periodic cell has 120 sites and two walls, and is 54 Å long. Its first two vectors are the single domain's, and its third was free, under that domain's own stress, so that the energies are enthalpies. The two domains were joined at a plane and relaxed, from 1 start. The learned potential PET-MAD then relaxed 15 shaken or shifted copies of one wall, and found no other low form that passed our tests. The step is a climbing elastic band of 7 images, on which one wall moves by 2.68 Å to its next like place, everywhere at once. PET-MAD relaxed 6 starting paths, and DFT 1 of them, with steps that the potential proposed. For those starts and steps, a rough term for long-range electric fields was added to the potential. All that was done again in r²SCAN and PBEsol, each from its own relaxed crystal. The values in LDA and HSE06 are single points on the main method's structures, stretched to each one's own lattice, which tend to agree better than separate relaxations would. Our DFT code's energies are on a 4×4×1 k-mesh through Γ, where the relaxations had it shifted, at a cutoff of 540 eV (510 in HSE06). Its search for lower electronic states was on for each of those points, which were closed shells, without spin. A real wall moves far more easily, by small nuclei and with the help of heat.", "numerical_checks": "In a few early wurtzites and PbTiO₃, VASP's wall energies and barriers on the same structures lay within 3% of these. In 19 walls a search three times as wide changed no energy by over 0.1%, and lowered no barrier by over 3.4 mJ/m² (7%). In short cells of 17 wurtzites and PbTiO₃ the RPA's wall energies lay 3 to 14% over r²SCAN's, and its barriers within 9%. In AgI, CuI and CuBr its energies were 25 to 290% higher, and its barriers up to 41%. In nine fluorites its energies lay within 3%, but for the Pbca wall's, which were about 10 mJ/m² (35 to 71%) lower, and its barriers were up to 54% higher. In longer cells GaN's values moved by under 1%, and the energy and barrier of PbTiO₃'s 90° wall by 1.5 and 11%.", "series": ["The 180° wall on (100), with the tetragonal pattern kept and the polar layers in register, moving so that each oxygen stays within its own tetrahedron of cations, in bulk ZrO₂ that is strained across its polar axis, changing the strain along a"], "lab_check": "No measured wall energy, barrier or binding energy was found for HfO₂ or ZrO₂, so these values are unchecked. Of the first twelve 180° walls calculated in Hf₀.₅Zr₀.₅O₂, the main method's lowest is the one that is locally Pbca, which is the one that has been imaged (PMC8814215). That is a weak test, since earlier calculations agree. A preprint's line scans find more La at two of HfO₂'s walls than in the domains (arXiv:2603.15041), and our mark, set beforehand, was that La paired with a vacancy binds by over 0.05 eV at more than half of the walls. It does so at four of the six that were calculated, one of them by only 0.07 eV, and the other two give no binding, since the vacancy hops. That too is weak, as it tests only a sign, and our rule for telling a hop was settled after those runs.", "wall_energy_mJ_per_m2": {"r²SCAN+rVV10": 214.6, "r²SCAN": 185.6, "PBEsol": 190.9, "LDA": 221.7, "HSE06": 164.3}, "barrier_to_one_step_mJ_per_m2": {"r²SCAN+rVV10": 72.8, "r²SCAN": 72.7, "PBEsol": 83.0, "LDA": 89.6, "HSE06": 79.8}, "agreement": "The methods agree on the sign of the wall's energy, and span 26% of the largest value. The methods agree on the sign of the barrier, and span 19% of the largest value.", "frame": "The wall lies in the xy plane, with the domain A above it and B below, and a step moves it upwards, so that B grows. From the non-polar parent, A's cations are shifted against its anions towards +x, and B's towards −x, and at a 90° wall both towards +z as well. A row is a line of atoms along x.", "in_r²SCAN+rVV10": {"single_domain": {"lattice_Å": {"a": 5.35, "b": 5.06, "c": 5.062}, "tensile_stress_GPa": {"a": 4.9, "b": 1.5, "c": 0.0}, "change_of_polarisation_as_the_wall_passes_by_Berry_phases_µC_per_cm2": 101.4}, "expansion_across_the_wall_pm": 3, "offset_of_A's_cation_lattice_from_B's_along_x_and_y_pm": [37, 31], "rows_across_the_wall": {"columns": "element, height above the wall (Å), shift along x (Å) from the middle of its four cations in the cubic parent", "rows": ["O -8.0 0.544", "O -8.0 0.003", "O -5.3 0.522", "O -5.3 0.001", "O -2.7 0.428", "O -2.7 0.002", "O 0.0 0.000", "O 0.0 0.000", "O 2.7 -0.428", "O 2.7 -0.003", "O 5.4 -0.522", "O 5.4 -0.001", "O 8.0 -0.545", "O 8.0 -0.003"]}, "bonds_and_charges": {"about": "An ion's neighbours are the counter-ions within 1.27 times the mean of its three shortest bonds.", "in_a_domain": {"O": {"least_and_most_Bader_charge": [-1.35, -1.34]}, "Zr": {"ions_by_number_of_neighbours": {"7": 4}, "shortest_mean_longest_bond_Å": [2.036, 2.168, 2.286], "least_and_most_Bader_charge": [2.69, 2.69]}}, "within_2.9_Å_of_the_wall": {"O": {"least_and_most_Bader_charge": [-1.36, -1.33]}, "Zr": {"ions_by_number_of_neighbours": {"7": 4}, "shortest_mean_longest_bond_Å": [2.034, 2.166, 2.339], "least_and_most_Bader_charge": [2.69, 2.69]}}, "the_same_at_the_top_of_the_step": {"Zr": {"ions_by_number_of_neighbours": {"6": 1, "7": 4, "8": 1}, "shortest_mean_longest_bond_Å": [2.026, 2.178, 2.442], "least_and_most_Bader_charge": [2.68, 2.7]}, "O": {"least_and_most_Bader_charge": [-1.35, -1.33]}}}, "step": {"wall's_area_in_the_cell_Å2": 25.6, "images'_energies_meV": [0, 9, 42, 94, 116, 95, 43, 10, 0], "share_of_the_step's_dipole_by_formal_charges": [0.0, 0.05, 0.15, 0.31, 0.51, 0.69, 0.85, 0.95, 1.0], "furthest_move": "O, by 0.70 Å", "field_that_would_tilt_every_image_below_the_start_to_first_order_MV_per_cm": 7.0}}, "in_r²SCAN": {"lattice_Å": {"a": 5.365, "b": 5.072, "c": 5.079}, "tensile_stress_GPa": {"a": 4.5, "b": 1.4, "c": 0.0}, "change_of_polarisation_as_the_wall_passes_by_Berry_phases_µC_per_cm2": 95.9}, "in_PBEsol": {"lattice_Å": {"a": 5.335, "b": 5.05, "c": 5.048}, "tensile_stress_GPa": {"a": 4.7, "b": 1.5, "c": 0.0}, "change_of_polarisation_as_the_wall_passes_by_Berry_phases_µC_per_cm2": 103.1}, "band_edges": {"about": "On the k-mesh, with the potentials lined up in the middles of the domains.", "r²SCAN+rVV10": {"gap_of_a_single_domain_eV": 4.371, "gap_of_the_cell_with_walls_eV": 4.398, "shifts_of_its_valence_and_conduction_edges_eV": [0.0, 0.03]}, "HSE06": {"gap_of_a_single_domain_eV": 5.49, "gap_of_the_cell_with_walls_eV": 5.52, "shifts_of_its_valence_and_conduction_edges_eV": [0.0, 0.03]}}, "structure_in_r²SCAN+rVV10": {"about": "The atoms within 5.5 Å of the plane where the domains were joined, in Å.", "cell": [[5.062, 0.0, 0.0], [0.0, 5.06, 0.0], [0.002, 0.0, 53.572]], "atoms": ["O 1.077 3.815 -5.497", "O 3.610 3.808 -5.211", "O 1.592 1.433 -4.775", "Zr -0.184 2.444 -4.176", "Zr 2.337 -0.221 -3.860", "O 1.082 3.491 -2.831", "O 3.622 3.461 -2.514", "O 1.477 0.872 -2.153", "O 4.078 0.807 -3.256", "Zr -0.157 -0.251 -1.493", "Zr 2.341 2.450 -1.183", "O 1.254 3.908 -0.159", "O 3.807 3.682 0.160", "O 1.317 1.436 0.503", "O 3.743 1.093 -0.501", "Zr 0.155 2.780 1.495", "Zr 2.719 0.080 1.184", "O 1.438 4.130 2.516", "O 3.979 4.099 2.832", "O 0.982 1.723 3.258", "O 3.583 1.658 2.154", "Zr 0.183 0.086 4.178", "Zr 2.724 2.750 3.861", "O 1.451 3.782 5.212", "O 3.984 3.774 5.498", "O 3.469 1.096 4.777"]}, "run_times": ["r²SCAN+rVV10 relaxation of the unit cell in our DFT code, with starts or steps proposed by the learned potential PET-MAD, and its Berry phases, 2 runs (12 atoms): 42 to 151 s each on 8 vCPUs (AMD EPYC, Intel Xeon).", "r²SCAN+rVV10 relaxations and elastic bands of a clean wall in our DFT code, with starts or steps proposed by the learned potential PET-MAD and a rough term for long-range fields (120 atoms): 3,652 s on 16 vCPUs (Intel Xeon).", "r²SCAN+rVV10 single points in our DFT code, with a search for lower electronic states (120 atoms): 732 s on 16 vCPUs (Intel Xeon).", "LDA relaxation of the unit cell in our DFT code, with starts or steps proposed by the learned potential PET-MAD, and its Berry phases, 2 runs (12 atoms): 42 to 64 s each on 8 vCPUs (AMD EPYC, Intel Xeon).", "LDA single points in our DFT code, with a search for lower electronic states (120 atoms): 262 s on 16 vCPUs (Intel Xeon).", "HSE06 relaxation of the unit cell in our DFT code, with starts or steps proposed by the learned potential PET-MAD, 2 runs (12 atoms): 51 to 74 s each on 8 vCPUs (AMD EPYC, Intel Xeon).", "HSE06 single points in our DFT code, with a search for lower electronic states (120 atoms): 86 s on one H100.", "r²SCAN relaxation of the unit cell in our DFT code, with starts or steps proposed by the learned potential PET-MAD, and its Berry phases, 2 runs (12 atoms): 49 to 148 s each on 8 vCPUs (AMD EPYC, Intel Xeon).", "r²SCAN relaxations and elastic bands of a clean wall in our DFT code, with starts or steps proposed by the learned potential PET-MAD and a rough term for long-range fields (120 atoms): 3,432 s on 16 vCPUs (Intel Xeon).", "r²SCAN elastic band in our DFT code, repeated with more images, with starts or steps proposed by the learned potential PET-MAD (120 atoms): 2,091 s on 16 vCPUs (Intel Xeon).", "r²SCAN single points in our DFT code, with a search for lower electronic states (120 atoms): 643 s on 16 vCPUs (AMD EPYC).", "PBEsol relaxation of the unit cell in our DFT code, with starts or steps proposed by the learned potential PET-MAD, and its Berry phases, 2 runs (12 atoms): 51 to 102 s each on 8 vCPUs (AMD EPYC, Intel Xeon).", "PBEsol relaxations and elastic bands of a clean wall in our DFT code, with starts or steps proposed by the learned potential PET-MAD and a rough term for long-range fields (120 atoms): 2,835 s on 16 vCPUs (Intel Xeon).", "PBEsol elastic band in our DFT code, repeated with more images, with starts or steps proposed by the learned potential PET-MAD (120 atoms): 1,426 s on 16 vCPUs (AMD EPYC).", "PBEsol single points in our DFT code, with a search for lower electronic states (120 atoms): 439 s on 16 vCPUs (Intel Xeon)."]}